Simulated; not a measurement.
{"formula": "BaSb2B4O12", "space_group": "C2/c", "property": "spin–orbit splittings at the band edges", "method": {"name": "r²SCAN with spin–orbit coupling", "program": "dft", "known_error": "In our tests on 11 semiconductors with no atom heavier than tellurium, r²SCAN's split-off energies were typically 5% under the measured ones (in Carrier and Wei, arXiv:cond-mat/0403409), while its gaps are usually too narrow, and its spin splittings have had only one test against measurement (Sakano et al., arXiv:1205.3005)."}, "notes": ["The bands, and so the gap, were made self-consistent with spin–orbit coupling, with no atom moved.", "The crystal has an inversion, which with time reversal keeps every level twofold, so no band's spins are split.", "Coordinates of k are in the reciprocal axes of the conventional cell.", "The remaining notes are on the crystal's structure and ground state.", "The gap in r²SCAN is typically 20 to 30% too narrow, by our tests."], "values": {"r²SCAN_gap_without_the_coupling_eV": 4.34, "r²SCAN_gap_with_the_coupling_eV": 4.34, "valence_top_at": "zone-boundary point k = (0, 1, 0)", "conduction_bottom_at": "Γ", "valence_spin_splitting_meV": 0, "valence_spin_splitting_coefficient_α_eV_Å": 0, "conduction_spin_splitting_meV": 0, "conduction_spin_splitting_coefficient_α_eV_Å": 0}, "structure": {"cell": {"a": 6.982, "b": 11.857, "c": 11.108, "beta": 102.64}, "sites": [["Ba", "4e", 0, 0.5339, 0.25], ["Sb", "4c", 0.25, 0.25, 0], ["Sb", "4e", 0, 0.1924, 0.25], ["B", "8f", 0.1175, 0.0273, 0.8915], ["B", "8f", 0.1482, 0.1719, 0.6203], ["O", "8f", 0.0279, 0.2617, 0.5872], ["O", "8f", 0.0768, 0.0621, 0.6232], ["O", "8f", 0.1531, 0.3186, 0.3423], ["O", "8f", 0.1627, 0.0768, 0.3543], ["O", "8f", 0.1939, 0.1824, 0.1486], ["O", "8f", 0.2255, 0.4049, 0.0624]], "relaxed_in": "r²SCAN", "starting_structure": "a measured one from the Crystallography Open Database"}, "ground_state": {"method": "r²SCAN", "program": "dft", "energy_above_hull_meV_per_atom": 0, "magnetic_order": "none"}, "notes_on_the_results": {"notes": ["Without the coupling, neither edge is a threefold level that lies clear of the other bands, so no split-off energy is given."]}, "run_times": {"this_property": ["r²SCAN+SOC single point with band energies (38 atoms, 24 k-points, with a search for the band edges over many further k-points): 55 s on 16 vCPUs (AMD EPYC)."]}}